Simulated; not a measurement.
{"formula": "Cs2CaThTe4", "space_group": "P2/m", "property": "Bader charges", "method": {"name": "r²SCAN+rVV10, with Bader's analysis of the density", "program": "our DFT code", "known_error": "In our tests on over 100 crystals, our DFT code's and VASP's mean charges of an element differed by 0.01 e in the median, and by about 0.3 e at most, in perchlorates, where our DFT code's match a calculation with all the electrons."}, "notes": ["Sites are numbered by element in the order of the structure's list, and are given only where an element's atoms differ by 0.05 e or more.", "A Bader charge is not an oxidation state: in a salt it's usually smaller, and in an alloy it also counts how the atoms share the space.", "Our own script averages the atoms' charges, and gives any maximum of the density on a bond between two like atoms of a non-metal or metalloid to those atoms.", "The values leave out spin–orbit coupling.", "The remaining notes are on the crystal's structure and ground state.", "The gap in r²SCAN+rVV10 is typically 20 to 30% too narrow, by our tests.", "With spin–orbit coupling a gap in r²SCAN+rVV10 is usually too narrow, so it needn't be nearer the real one than the gap without."], "structure": {"cell": {"a": 7.972, "b": 4.658, "c": 9.248, "beta": 106.9}, "sites": [["Cs", "1a", 0, 0, 0], ["Cs", "1e", 0.5, 0.5, 0], ["Ca", "1f", 0, 0.5, 0.5], ["Th", "1g", 0.5, 0, 0.5], ["Te", "2m", 0.2395, 0, 0.6937], ["Te", "2n", 0.2735, 0.5, 0.3042]], "relaxed_in": "r²SCAN+rVV10", "starting_structure": "a calculated one from the Alexandria database"}, "values": {"mean_charges_e": {"Cs": 0.76, "Ca": 1.48, "Th": 2.08, "Te": -1.27}, "charges_of_unlike_sites_e": {"Te1": -1.3, "Te2": -1.24}, "mean_basin_volumes_Å3": {"Cs": 40.7, "Ca": 15.2, "Th": 24.4, "Te": 51.8}}, "ground_state": {"method": "r²SCAN+rVV10", "program": "our DFT code", "energy_above_hull_meV_per_atom": 0, "magnetic_order": "none"}, "run_times": {"this_property": ["Our DFT code, r²SCAN+rVV10 single point with Bader charges (8 atoms, 120 k-points): 55 s on 4 vCPUs (Intel Xeon)."]}}